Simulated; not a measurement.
{"formula": "Li2MnRh3O8", "space_group": "R-3m", "property": "band gap", "method": {"name": "HSE06, without phonons or spin–orbit coupling", "program": "The DFT code, with its own PAW data", "known_error": "In our tests on 44 magnetic insulators of 3d metals, HSE06 missed the measured gap, mostly an edge of absorption, by 0.7 eV on average, and was usually too wide."}, "notes": ["An atomic sphere holds only a third to three quarters of a 4d or 5d ion's spin.", "The remaining notes are on the crystal's structure and ground state.", "r²SCAN+U can choose the wrong magnetic order, or give one to a crystal that really has none."], "caution": "Some of these results are doubtful; see the notes after them.", "structure": {"cell": {"a": 6.015, "c": 14.209}, "sites": [["Li", "6c", 0, 0, 0.3751], ["Mn", "3a", 0, 0, 0], ["Rh", "9d", 0.5, 0, 0.5], ["O", "6c", 0, 0, 0.2379], ["O", "18h", 0.1471, 0.8529, 0.0824]], "relaxed_in": "r²SCAN+U (U = 1.7 eV on Mn)", "starting_structure": "a calculated one, made by putting other elements into a structure from the Materials Project or the Crystallography Open Database and relaxing it with the learned potential PET-OMat"}, "values": {"band_gap_eV": 0.47, "gap_type": null, "least_direct_gap_eV": null, "sizes_of_the_largest_moments_within_atomic_spheres_μB": {"Mn": 2.88, "Rh": 0.57}}, "ground_state": {"method": "r²SCAN+U", "program": "dft", "energy_above_hull_meV_per_atom": 5, "band_gap_eV": 0.0, "magnetic_order": "ferromagnetic"}, "notes_on_the_results": {"notes": ["By itself the majority spin has a gap of 0.47 eV, and the minority spin one of 2.47.", "The band edges were sought over the whole zone, but the least direct gap wasn't.", "HSE06's state is the lowest that the DFT code found in a search among other orbitals, spin states and valences, in the ground state's cell and magnetic order.", "It lies 5.9 meV per atom below the state that HSE06 reaches without a search, which has no gap.", "Atoms of Rh whose moments are alike in size in r²SCAN+U, at about 0.19 μB, have from 0.05 to 0.57 μB in it.", "Its electrons have less symmetry than the structure, which wasn't relaxed in that state.", "A distortion would probably widen the gap.", "The search can miss a lower state, and doesn't try orders of the charges or orbitals that need a larger cell.", "The gap is from a k-mesh of 98 points, and changes by under 1% on one of 300.", "HSE06 can hold up moments and open a false gap in a compound of a 4d or 5d metal that is really a metal, as many ruthenates and molybdates are.", "The remaining notes are on the crystal's structure and ground state.", "The ground state's Fermi level lies about 0.3 eV below a gap of about 0.8 eV, with 1 hole between them for every 14 atoms.", "The crystal comes out as a metal with its U, which suits insulators: a U favours moments, and an order of charges or orbitals that would open a gap can be missed."]}, "run_times": {"this_property": ["HSE06 single point (14 atoms, 98 k-points, spin-polarised): 31 s on 16 vCPUs (Intel Xeon).", "HSE06 search for a lower state of the electrons (14 atoms, 98 k-points, spin-polarised): 11 min on 16 vCPUs (Intel Xeon).", "HSE06 single point with a search for the band edges (14 atoms, 98 k-points, spin-polarised): 37 s on 16 vCPUs (Intel Xeon).", "HSE06 single point with a search for the band edges, on a denser k-mesh (14 atoms, 300 k-points, spin-polarised): 2.2 min on 16 vCPUs (Intel Xeon).", "Together these used 3.9 vCPU-hours."]}}